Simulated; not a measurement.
{"defect": "interstitial O", "place": "5.1 Å into the amorphous Al₂O₃ from interface 2, amorphous ZrO₂ over amorphous Al₂O₃", "stack": "amorphous ZrO₂ on amorphous Al₂O₃", "series": ["interstitial O in a stack of amorphous ZrO₂ on amorphous Al₂O₃, by its depth at interface 2, amorphous ZrO₂ over amorphous Al₂O₃"], "model": "The clean cell has 250 atoms and is 11.0 × 11.0 Å in the plane. It repeats 12 Å of amorphous ZrO₂ and 11 Å of amorphous Al₂O₃, with no vacuum. The periodic stack has 12 Å of amorphous ZrO₂ and 11 Å of amorphous Al₂O₃, with two abrupt interfaces and no hydrogen. Both glasses were melted and quenched together, with walls to keep their cations from mixing, on the learned potential NEP89, and then annealed on the learned potential PET-MAD, while a restraint kept the layers from polarising along the normal. This one was chosen from 8 that r²SCAN relaxed, by their energies, gaps, built-in fields and odd coordinations. It was made with Hf, of which Zr then replaced all. r²SCAN aged it by keeping whichever of 294 local disturbances lowered it, and relaxed its atoms and its period at a fixed area. The glass rearranged a little on that replacement, with atoms moving by up to 1.3 Å. It is one model of many possible local structures.", "method": "Plane-wave PAW DFT in our DFT code, with waves that fade out about a cutoff of 510 eV and end at 561, the one k-point (¼, ¼, ¼) and 0.01 eV of Gaussian smearing. The meta-GGA r²SCAN and the screened hybrid HSE06 each relaxed all the atoms, at a fixed lattice. The learned potential PET-MAD, which knows no charge, relaxed 120 starts near this site and proposed 32 forms. Rough neutral single points, and then the relaxed states' orbitals, suggested which charges could be stable with the Fermi level between about 0.1 and 5.7 eV on HSE06's scale below. No charge past ±4 was tried, nor past ±2 in a cell that differs from the clean one only by an O atom or an added H. r²SCAN relaxed the likeliest forms, and some that were built by rule, with the charge +2, +1, 0, −1 or −2. In each charge that it held, it also relaxed any new form among the lowest two that another learned potential found from those forms and 32 or more distortions. That search had two rounds, whose starts and forms are counted together, repeats included. The second had more and other distortions, and handed up to twice as many forms to r²SCAN. HSE06 relaxed the lowest of them and further starts, with the charge +2, +1, 0, −1 or −2. Each charge's lowest state was then solved again, in every functional, with a free spin and a search for lower electronic states. A charge counts only if it stays at the defect. Its periodic images are removed by this study's own solution of Komsa and Pasquarello's model, with a Gaussian charge and a fitted dipole between layers of calculated permittivity, lined up at the far atoms. As a check, HSE06 relaxed each state again in a cell of twice the area, without that search. A layer's band edges are calculated apart, in the same functional on a k-mesh, and lined up by the potential at its inner atoms. They are the bulk material's, and lack a thin layer's confinement, though a monolayer's are those of the lone sheet. A crystal's have r²SCAN's shift from spin–orbit coupling, which nothing else has, and a glass's lie in the tails of its bands. No energy has vibrations or temperature.", "known_errors": "Against 10 measured levels of dangling bonds at Si and SiC under SiO₂, HSE06 was 0.58 eV off on average (28% of the gap). That failed our check, as it did no better between like cases than predicting no change. On Si its +1/0 levels were on average 0.31 eV too low (28%), and its 0/−1 levels 0.13 eV too high (12%). On SiC those of a C adatom over a second-layer C, which may not be the measured centre, were 2.01 eV too high (62%). Against 46 measured levels of main-group defects in bulk crystals, placed in the middle of such stacks' channels, HSE06 gave a value for 43, and was 0.13 eV off on average (7% of the gap). That missed our marks, but beat predicting no change between like cases. Against 24 measured levels of transition metals placed likewise, HSE06 was 0.18 eV off on average (13% of the gap). That passed our check. Against 9 measured levels in insulators, which are less surely assigned, HSE06 gave a value for 7, and was 0.54 eV off on average (8% of the insulator's calculated gap), mostly too low. That missed our marks, but beat predicting no change between like cases. Against 36 measured valence offsets at insulators, HSE06 was 0.73 eV off on average (36% of their size), mostly too low. That missed our marks, but beat predicting no change between like cases. HSE06's isotropic hyperfine couplings were a median of 22% from 9 measured ones. That missed our marks, but beat predicting no change between like cases. A 4×4 k-mesh moved r²SCAN's formation energies of seven defects by up to 0.03 eV (about 1%) in a stack on Si that is 12 Å wide, and a Si vacancy's by 0.18 eV (about 5%) in one of 11 Å. The search for forms had one round unless the method says two, and it can miss a lower one, above all in a glass. After one round, a harder search put some charge over 0.1 eV lower in r²SCAN in 18 of 70 random defects, by 0.55 eV on average (19% of those formation energies) and up to 1.3. After two, a third round did so in 8 of 50 others, by 0.47 eV on average (23% of those formation energies) and up to 1.0. A state with fewer than two unpaired electrons had our DFT code's light search for lower electronic states, and its standard one lowered none of 180 such states. In 139 defects, VASP's r²SCAN levels on the same structures differed by 0.02 eV on average (0.8% of the first layer's HSE06 gap).", "notes": ["In HSE06's charge 0, −1 and −2 the added atom has displaced one of the stack's own, which leaves O174 as the interstitial. ", "A cell of twice the area moves HSE06's energy of charge −2 by +0.24 eV, so the values aren't converged to better than that.", "A level within about 1 eV of an edge of amorphous Al₂O₃ may be that of a carrier which the glass traps by itself, beside the defect.", "In charge +2 it lies 2.2 Å into the amorphous Al₂O₃ from interface 2, amorphous ZrO₂ over amorphous Al₂O₃.", "In charge +1 it lies 3.1 Å into the amorphous Al₂O₃ from interface 2, amorphous ZrO₂ over amorphous Al₂O₃.", "In HSE06 the valence band of amorphous Al₂O₃ reaches into the gap of amorphous ZrO₂, to 0.30 eV, so a level or a Fermi level under that lies in that band."], "conventions": "Edges, levels and orbitals count from each functional's own valence edge of amorphous ZrO₂, where that layer comes nearest to the defect. A formation energy has the Fermi level there, and exchanges atoms with O₂ molecules. Atoms keep their numbers in the clean stack. The near atoms' places count from the defect's centre, with z across the layers. Each is at its periodic image nearest that, so a bond may cross the cell's edge. An IAO charge is an atom's charge in our DFT code's intrinsic atomic orbitals. A distortion includes any shift of whole layers against each other, which so small a cell can exaggerate.", "band_edges_eV": {"HSE06": {"amorphous ZrO₂": {"valence": 0.0, "conduction": 5.06}, "amorphous Al₂O₃": {"valence": 0.3, "conduction": 5.74}}, "HISS": {"amorphous ZrO₂": {"valence": 0.0, "conduction": 5.85}, "amorphous Al₂O₃": {"valence": 0.22, "conduction": 6.73}}, "TASK": {"amorphous ZrO₂": {"valence": 0.0, "conduction": 4.67}, "amorphous Al₂O₃": {"valence": 0.39, "conduction": 6.51}}, "r²SCAN": {"amorphous ZrO₂": {"valence": 0.0, "conduction": 3.99}, "amorphous Al₂O₃": {"valence": 0.43, "conduction": 4.81}}}, "lowest held charges as the Fermi level rises through the gap of amorphous ZrO₂": {"HSE06": ["+2", "0", "−2"], "HISS": ["+2", "0", "−2"], "TASK": ["+2", "0", "−2"], "r²SCAN": ["+2", "0", "−2"]}, "charge_transition_levels": [{"charges": "+2/+1", "eV": {"HSE06": 1.26, "HISS": 1.65, "TASK": 0.66, "r²SCAN": 0.44}, "against amorphous ZrO₂": {"in the gap": ["HSE06", "HISS", "TASK", "r²SCAN"]}, "in_HSE06": {"both_charges_can_be_the_lowest": false, "mass_weighted_distortion_angstrom_root_u": 10.3, "note": "The two charges differ in their bonds, so the distortion and any relaxation energy include that rebonding, which may have a barrier.", "from the edges of amorphous ZrO₂, eV": {"over_valence": 1.26, "under_conduction": 3.8}, "from the edges of amorphous Al₂O₃, eV": {"over_valence": 0.96, "under_conduction": 4.48}, "eV in a cell of twice the area": 1.21}}, {"charges": "+2/0", "eV": {"HSE06": 1.13, "HISS": 1.56, "TASK": 0.5, "r²SCAN": 0.33}, "against amorphous ZrO₂": {"in the gap": ["HSE06", "HISS", "TASK", "r²SCAN"]}, "in_HSE06": {"both_charges_can_be_the_lowest": true, "mass_weighted_distortion_angstrom_root_u": 19.7, "note": "The two charges differ in their bonds, so the distortion and any relaxation energy include that rebonding, which may have a barrier.", "from the edges of amorphous ZrO₂, eV": {"over_valence": 1.13, "under_conduction": 3.93}, "from the edges of amorphous Al₂O₃, eV": {"over_valence": 0.83, "under_conduction": 4.61}, "eV in a cell of twice the area": 1.07}}, {"charges": "+1/0", "eV": {"HSE06": 1.01, "HISS": 1.48, "TASK": 0.33, "r²SCAN": 0.22}, "against amorphous ZrO₂": {"in the gap": ["HSE06", "HISS", "TASK", "r²SCAN"]}, "in_HSE06": {"both_charges_can_be_the_lowest": false, "mass_weighted_distortion_angstrom_root_u": 14.1, "note": "The two charges differ in their bonds, so the distortion and any relaxation energy include that rebonding, which may have a barrier.", "from the edges of amorphous ZrO₂, eV": {"over_valence": 1.01, "under_conduction": 4.06}, "from the edges of amorphous Al₂O₃, eV": {"over_valence": 0.7, "under_conduction": 4.73}, "at the fixed atoms of charge +1": {"vertical_level_eV": 3.25, "relaxation_energy_eV": 2.25}, "eV in a cell of twice the area": 0.94}}, {"charges": "0/−1", "eV": {"HSE06": 2.26, "HISS": 2.77, "TASK": 1.32, "r²SCAN": 1.29}, "against amorphous ZrO₂": {"in the gap": ["HSE06", "HISS", "TASK", "r²SCAN"]}, "in_HSE06": {"both_charges_can_be_the_lowest": false, "mass_weighted_distortion_angstrom_root_u": 6.1, "note": "The two charges differ in their bonds, so the distortion and any relaxation energy include that rebonding, which may have a barrier.", "from the edges of amorphous ZrO₂, eV": {"over_valence": 2.26, "under_conduction": 2.81}, "from the edges of amorphous Al₂O₃, eV": {"over_valence": 1.95, "under_conduction": 3.48}, "eV in a cell of twice the area": 2.28}}, {"charges": "0/−2", "eV": {"HSE06": 1.95, "HISS": 2.43, "TASK": 1.17, "r²SCAN": 1.13}, "against amorphous ZrO₂": {"in the gap": ["HSE06", "HISS", "TASK", "r²SCAN"]}, "in_HSE06": {"both_charges_can_be_the_lowest": true, "mass_weighted_distortion_angstrom_root_u": 12.3, "note": "The two charges differ in their bonds, so the distortion and any relaxation energy include that rebonding, which may have a barrier.", "from the edges of amorphous ZrO₂, eV": {"over_valence": 1.95, "under_conduction": 3.11}, "from the edges of amorphous Al₂O₃, eV": {"over_valence": 1.65, "under_conduction": 3.79}, "eV in a cell of twice the area": 2.06}}, {"charges": "−1/−2", "against amorphous ZrO₂": {"in the gap": ["HSE06", "HISS", "TASK", "r²SCAN"]}, "in_HSE06": {"both_charges_can_be_the_lowest": false, "mass_weighted_distortion_angstrom_root_u": 10.4, "note": "The two charges differ in their bonds, so the distortion and any relaxation energy include that rebonding, which may have a barrier.", "note_on_the_distortion": "Its largest move is O241's, about 8 Å from the defect, and may be a rearrangement of the stack's own. The atoms within 5 Å of the defect give 7.2 Å√u.", "from the edges of amorphous ZrO₂, eV": {"under_conduction": 3.42}, "from the edges of amorphous Al₂O₃, eV": {"over_valence": 1.34, "under_conduction": 4.1}, "at the fixed atoms of charge −1": {"vertical_level_eV": 4.1, "relaxation_energy_eV": 2.46}, "eV in a cell of twice the area": 1.85}}], "U = E(q+1) + E(q−1) − 2E(q), in eV, by q": {"+1": {"HSE06": -0.25, "HISS": -0.17, "TASK": -0.32, "r²SCAN": -0.22}, "0": {"HSE06": 1.25, "HISS": 1.29, "r²SCAN": 1.06}, "−1": {"TASK": -0.3, "r²SCAN": -0.3}}, "charge_states": [{"charge": "+2", "formation_energy_eV": {"HSE06": -1.18, "HISS": -2.06, "r²SCAN": 0.28}, "in_HSE06": {"net_spin_moment_mu_B": 0, "atoms": [{"atom": "O251", "bonds_angstrom": {"O174": 1.402, "O235": 1.417}, "bond_angles_degrees": [105.3], "iao_charge": 0.02}, {"atom": "Zr7", "bonds_angstrom": {"O249": 2.043, "O84": 2.062, "O102": 2.114, "O207": 2.142, "O193": 2.254, "O114": 2.299, "O52": 2.357}, "iao_charge": 1.57, "iao_charge_in_the_clean_stack": 1.57}, {"atom": "O109", "bonds_angstrom": {"Al170": 1.977, "Zr30": 2.02, "Zr18": 2.124}, "bond_angles_degrees": [94.4, 97.5, 137.7], "iao_charge": -0.82, "iao_charge_in_the_clean_stack": -0.8}, {"atom": "Al138", "bonds_angstrom": {"O67": 1.808, "O205": 1.846, "O223": 1.85, "O76": 1.877, "O224": 1.978}, "iao_charge": 1.33, "iao_charge_in_the_clean_stack": 1.32}, {"atom": "O183", "bonds_angstrom": {"Al165": 1.788, "Al160": 1.853, "Al147": 1.884}, "bond_angles_degrees": [92.2, 105.0, 148.4], "iao_charge": -0.89, "iao_charge_in_the_clean_stack": -0.86}, {"atom": "Al139", "bonds_angstrom": {"O76": 1.686, "O112": 1.728, "O185": 1.742, "O235": 1.8}, "bond_angles_degrees": [95.3, 101.9, 106.2, 112.2, 118.0, 120.5], "iao_charge": 1.39, "iao_charge_in_the_clean_stack": 1.33}, {"atom": "O174", "bonds_angstrom": {"O251": 1.402, "Al143": 1.828, "Al135": 2.102}, "bond_angles_degrees": [98.0, 111.4, 132.9], "iao_charge": -0.42, "iao_charge_in_the_clean_stack": -0.89}, {"atom": "Al151", "bonds_angstrom": {"O67": 1.775, "O225": 1.834, "O112": 1.851, "O98": 1.965, "O60": 2.031}, "iao_charge": 1.35, "iao_charge_in_the_clean_stack": 1.38}], "new_bonds_angstrom": {"O60–Al151": 2.03, "O98–Al151": 1.97, "O109–Al170": 1.98, "O115–Al126": 2.16, "O119–Al149": 2.01, "Al138–O224": 1.98, "O174–O251": 1.4, "O235–O251": 1.42}, "broken_bonds_angstrom": {"Zr7–O109": 3.11, "Al138–O183": 2.76, "Al139–O174": 2.85, "Al151–O235": 2.89}, "largest_move_of_a_host_atom_angstrom": {"within 5 Å": 0.89, "beyond": 0.55}, "included_correction_for_periodic_images_eV": 0.22, "near_atoms_angstrom": {"O174": [0.03, 0.11, 0.26], "O251": [-0.97, 1.06, 0.55], "Al143": [1.68, 0.7, 0.79], "Al135": [0.26, -1.91, 0.76], "O235": [-0.87, 2.03, -0.47], "O68": [1.88, -1.21, 0.78], "O185": [-0.86, -0.37, -2.33], "Al139": [-1.59, 1.14, -1.85], "O182": [-0.72, -2.63, -0.54], "O189": [-0.58, -1.74, 2.35], "O203": [1.26, 2.59, 0.86], "O230": [1.46, 0.71, 2.54], "Al164": [-1.85, -1.79], "O239": [2.95, 0.81, -0.5], "O211": [1.72, -1.3, -2.56], "Al147": [0.25, 3.55], "O112": [-3.2, 1.17, -1.23], "Al126": [3.05, -0.24, -2.01], "O183": [0.79, 3.49, -2.07], "O76": [-1.53, 2.29, -3.08], "O225": [-3.42, 2.77, 1.29], "Al151": [-3.65, 2.83, -0.53], "Al165": [1.87, 2.78, -3.31], "O67": [-2.71, 3.95, -1.53], "O193": [2.63, -0.74, 4.61], "Al138": [-1.71, 4.16, -3.02], "Al170": [-5.37, 0.17, 1.84], "Al160": [1.14, 5.3, -2.11], "Zr18": [4.3, -1.66, 3.83], "Zr30": [4.33, 2.2, 3.63], "O223": [-0.54, -5.45, -2.71], "O98": [-5.4, 2.54, -1.36], "O205": [-1.29, 3.83, -4.79], "O109": [5.06, 0.32, 3.73], "O60": [-4.59, 4.54, 0.01], "O102": [3.22, 1.89, 5.35], "O224": [-2.88, -5.27, -3.27], "Zr7": [3.59, 0.12, 6.46], "O249": [2.22, -1.15, 7.28], "O207": [4.75, -1.59, 5.9], "O114": [2.77, 1.73, 7.88], "O84": [5.32, 1.14, 6.93], "O52": [4.58, -0.83, 8.37]}}, "change of HSE06's formation energy in a cell of twice the area, eV": 0.14, "higher_forms_without_the_electronic_search": {"r²SCAN": [{"net_spin_moment_mu_B": 0, "new_bonds_angstrom": {"O60–Al151": 2.06, "O98–Al151": 1.95, "O109–Al170": 1.97, "O115–Al126": 2.08, "O119–Al149": 2.01, "Al138–O224": 2.01, "Al143–O251": 2.0, "O174–O251": 1.39, "O235–O251": 1.53}, "broken_bonds_angstrom": {"Zr7–O109": 3.1, "Al138–O183": 2.72, "Al139–O174": 2.52, "Al143–O174": 2.88}}, {"eV_higher": 0.72, "net_spin_moment_mu_B": 0, "new_bonds_angstrom": {"O60–Al151": 2.04, "O98–Al151": 1.95, "O109–Al170": 1.97, "O115–Al126": 2.1, "O119–Al149": 2.0, "Al138–O224": 1.98, "Al143–O251": 1.92, "O174–O251": 1.41, "O235–O251": 1.48}, "broken_bonds_angstrom": {"Zr7–O109": 3.1, "Al138–O183": 2.75, "Al139–O174": 2.69, "Al143–O174": 2.74, "Al151–O235": 3.07}}, {"eV_higher": 0.82, "net_spin_moment_mu_B": 0, "new_bonds_angstrom": {"O60–Al151": 2.03, "O109–Al170": 2.02, "Al139–O251": 1.94, "O174–O251": 1.38}, "broken_bonds_angstrom": {"Zr7–O109": 3.08, "Al139–O174": 2.64}}]}}, {"charge": "+1", "formation_energy_eV": {"HSE06": 0.08, "HISS": -0.41, "r²SCAN": 0.72}, "in_HSE06": {"net_spin_moment_mu_B": 1, "atoms": [{"atom": "O251", "bonds_angstrom": {"O174": 1.303, "Al143": 1.879, "Al139": 2.104}, "bond_angles_degrees": [86.9, 110.0, 155.8], "iao_charge": -0.17}, {"atom": "O174", "bonds_angstrom": {"O251": 1.303, "Al135": 1.975}, "bond_angles_degrees": [111.0], "iao_charge": -0.18, "iao_charge_in_the_clean_stack": -0.89}, {"atom": "Zr7", "bonds_angstrom": {"O249": 2.048, "O84": 2.059, "O102": 2.108, "O207": 2.14, "O193": 2.275, "O114": 2.285, "O52": 2.371}, "iao_charge": 1.57, "iao_charge_in_the_clean_stack": 1.57}, {"atom": "O109", "bonds_angstrom": {"Zr30": 2.018, "Al170": 2.025, "Zr18": 2.11}, "bond_angles_degrees": [93.9, 96.2, 136.9], "iao_charge": -0.82, "iao_charge_in_the_clean_stack": -0.8}, {"atom": "Al139", "bonds_angstrom": {"O76": 1.724, "O112": 1.791, "O185": 1.791, "O235": 1.802, "O251": 2.104}, "iao_charge": 1.35, "iao_charge_in_the_clean_stack": 1.33}, {"atom": "Al143", "bonds_angstrom": {"O230": 1.767, "O239": 1.79, "O251": 1.879, "O68": 1.929, "O203": 1.936}, "iao_charge": 1.3, "iao_charge_in_the_clean_stack": 1.3}], "new_bonds_angstrom": {"O109–Al170": 2.02, "Al139–O251": 2.1, "Al143–O251": 1.88, "O174–O251": 1.3}, "broken_bonds_angstrom": {"Zr7–O109": 3.08, "Al139–O174": 2.41, "Al143–O174": 2.63}, "largest_move_of_a_host_atom_angstrom": {"within 5 Å": 0.69, "beyond": 0.54}, "hirshfeld_spins": {"O174": 0.45, "O251": 0.44}, "hyperfine_couplings_MHz": [{"atom": "O251", "isotope": "O-17", "isotropic": -48.3, "principal_values": [-222.6, 37.6, 40.0]}, {"atom": "O174", "isotope": "O-17", "isotropic": -45.6, "principal_values": [-219.4, 39.6, 43.0]}, {"atom": "O182", "isotope": "O-17", "isotropic": -7.4, "principal_values": [-18.1, -2.1, -1.9]}, {"atom": "O203", "isotope": "O-17", "isotropic": -4.7, "principal_values": [-9.1, -2.5, -2.5]}], "localised_orbitals": [{"eV": 2.21, "spin": "down", "filling": 0.0, "share_on_the_near_atoms": 0.97, "largest_shares": {"O174": 0.44, "O251": 0.43}}], "included_correction_for_periodic_images_eV": 0.04, "near_atoms_angstrom": {"O251": [0.29, 0.5, -0.32], "O174": [-0.57, -0.28, 0.28], "Al143": [1.81, 0.73, 0.76], "Al135": [0.28, -1.99, 0.81], "Al139": [-1.3, 1.11, -1.54], "O68": [1.88, -1.2, 0.79], "O185": [-0.81, -0.43, -2.31], "O235": [-1.12, 2.43, -0.33], "O182": [-0.7, -2.68, -0.53], "O230": [1.33, 2.46], "O203": [1.32, 2.6, 0.82], "O189": [-0.58, -1.77, 2.41], "Al164": [-1.62, -1.88, -1.8], "O239": [3.02, 0.84, -0.56], "O211": [1.77, -1.23, -2.57], "O112": [-3.04, 1.17, -1.13], "Al126": [3.16, -0.35, -1.93], "O76": [-1.37, 2.07, -2.98], "O193": [2.61, -0.72, 4.58], "Al170": [-5.38, 0.11, 1.81], "Zr18": [4.28, -1.67, 3.84], "Zr30": [4.35, 2.16, 3.6], "O109": [5.07, 0.28, 3.75], "O102": [3.24, 1.89, 5.34], "Zr7": [3.6, 0.13, 6.45], "O249": [2.23, -1.14, 7.27], "O207": [4.74, -1.6, 5.9], "O114": [2.78, 1.73, 7.86], "O84": [5.34, 1.13, 6.92], "O52": [4.59, -0.82, 8.38]}}, "change of HSE06's formation energy in a cell of twice the area, eV": 0.08, "higher_forms_without_the_electronic_search": {"HSE06": [{"eV_higher": 0.2, "net_spin_moment_mu_B": 1, "new_bonds_angstrom": {"O60–Al151": 2.1, "O109–Al170": 2.04, "Al139–O251": 2.01, "O174–O251": 1.35}, "broken_bonds_angstrom": {"Zr7–O109": 3.06, "Al139–O174": 2.66}}], "r²SCAN": [{"eV_higher": 0.08, "net_spin_moment_mu_B": 1, "new_bonds_angstrom": {"O60–Al151": 2.1, "O109–Al170": 2.03, "Al139–O251": 1.97, "O174–O251": 1.39}, "broken_bonds_angstrom": {"Zr7–O109": 3.06, "Al139–O174": 2.64}}, {"eV_higher": 0.14, "net_spin_moment_mu_B": 1, "new_bonds_angstrom": {"O60–Al151": 2.1, "Al139–O251": 1.97, "O174–O251": 1.39}, "broken_bonds_angstrom": {"Al139–O174": 2.64}}, {"eV_higher": 0.17, "net_spin_moment_mu_B": 1, "new_bonds_angstrom": {"O109–Al170": 2.04, "O174–O251": 1.34}, "broken_bonds_angstrom": {"Zr7–O109": 3.04, "Al139–O174": 2.73}}, {"eV_higher": 0.43, "net_spin_moment_mu_B": 1, "new_bonds_angstrom": {"O60–Al151": 2.19, "O98–Al151": 2.04, "O109–Al170": 2.01, "Al144–O251": 2.08, "O235–O251": 1.41}, "broken_bonds_angstrom": {"Zr7–O109": 3.09, "Al151–O235": 2.39}}]}}, {"charge": "0", "formation_energy_eV": {"HSE06": 1.09, "HISS": 1.06, "r²SCAN": 0.94}, "in_HSE06": {"net_spin_moment_mu_B": 0, "atoms": [{"atom": "O251", "bonds_angstrom": {"Al143": 1.798, "Al135": 1.869, "Al139": 1.892}, "bond_angles_degrees": [97.1, 124.5, 136.1], "iao_charge": -0.89}, {"atom": "Al135", "bonds_angstrom": {"O68": 1.788, "O182": 1.797, "O189": 1.865, "O251": 1.869, "O173": 2.035}, "iao_charge": 1.3, "iao_charge_in_the_clean_stack": 1.3}, {"atom": "O174", "bonds_angstrom": {"O115": 1.48, "Al165": 1.866, "Al126": 2.002}, "bond_angles_degrees": [65.0, 109.0, 140.2], "iao_charge": -0.45, "iao_charge_in_the_clean_stack": -0.89}, {"atom": "Al139", "bonds_angstrom": {"O185": 1.812, "O235": 1.824, "O76": 1.841, "O112": 1.87, "O251": 1.892}, "iao_charge": 1.33, "iao_charge_in_the_clean_stack": 1.33}, {"atom": "Al143", "bonds_angstrom": {"O230": 1.778, "O251": 1.798, "O239": 1.823, "O68": 1.984, "O203": 1.988}, "iao_charge": 1.3, "iao_charge_in_the_clean_stack": 1.3}], "new_bonds_angstrom": {"O115–O174": 1.48, "O119–Al146": 2.22, "Al126–O174": 2.0, "Al135–O251": 1.87, "Al139–O251": 1.89, "Al143–O251": 1.8, "Al165–O174": 1.87}, "broken_bonds_angstrom": {"Al135–O174": 4.51, "Al139–O174": 3.03, "Al143–O174": 3.11}, "largest_move_of_a_host_atom_angstrom": {"beyond": 0.14}, "localised_orbitals": [{"eV": 0.08, "spin": "both", "filling": 1.0, "share_on_the_near_atoms": 0.41, "largest_shares": {"O115": 0.32, "O76": 0.09}}], "included_correction_for_periodic_images_eV": 0.0, "near_atoms_angstrom": {"O251": [0.0, 0.0, 0.0], "Al143": [1.51, 0.67, 0.72], "Al135": [0.19, -1.75, 0.64], "Al139": [0.85, -1.35], "O68": [1.87, -1.26, 1.01], "O185": [-0.76, -0.62, -2.37], "O235": [-0.97, 2.37, -0.33], "O182": [-0.74, -2.71, -0.56], "O230": [1.31, 0.76, 2.48], "O189": [-0.65, -1.69, 2.3], "O203": [1.29, 2.64, 0.85], "O239": [3.03, 0.76, -0.28], "O112": [-2.85, 0.99, -1.04], "Al164": [-1.65, -2.01, -1.87], "O174": [1.83, 1.24, -2.31], "O211": [1.86, -1.21, -2.62], "Al126": [3.09, -0.24, -1.84], "O76": [-1.23, 1.88, -2.86], "O173": [0.56, -3.67, 1.17], "O115": [1.33, 1.03, -3.69], "Al165": [1.76, 2.77, -3.38]}}, "change of HSE06's formation energy in a cell of twice the area, eV": 0.01, "higher_forms_without_the_electronic_search": {"HSE06": [{"eV_higher": 0.09, "net_spin_moment_mu_B": 0, "new_bonds_angstrom": {"Al135–O251": 1.88, "Al139–O251": 2.07, "O174–O251": 1.47}, "broken_bonds_angstrom": {"Al135–O174": 2.69}}], "r²SCAN": [{"eV_higher": 0.11, "net_spin_moment_mu_B": 0, "new_bonds_angstrom": {"Al135–O251": 1.88, "Al139–O251": 2.06, "O174–O251": 1.5}, "broken_bonds_angstrom": {"Al135–O174": 2.71}}, {"eV_higher": 0.16, "net_spin_moment_mu_B": 0, "new_bonds_angstrom": {"O109–Al170": 2.11, "Al139–O251": 1.9, "Al143–O251": 1.78, "O174–O251": 1.5}, "broken_bonds_angstrom": {"Zr7–O109": 3.01, "Al143–O174": 2.48}}, {"eV_higher": 0.43, "net_spin_moment_mu_B": 0, "new_bonds_angstrom": {"Zr38–O251": 2.18, "Al144–O251": 2.05, "O202–O251": 1.51}, "broken_bonds_angstrom": {"Al144–O202": 2.35}}, {"eV_higher": 0.62, "net_spin_moment_mu_B": 0, "new_bonds_angstrom": {"O60–Al151": 2.29, "Al139–O251": 1.88, "O174–O251": 1.47}, "broken_bonds_angstrom": {"Al139–O174": 2.48}}, {"eV_higher": 0.67, "net_spin_moment_mu_B": 0, "new_bonds_angstrom": {"Zr32–O251": 2.13, "Al141–O251": 1.92, "Al147–O251": 1.79, "O203–O251": 1.5}, "broken_bonds_angstrom": {"Zr32–O203": 3.17}}, {"eV_higher": 1.01, "net_spin_moment_mu_B": 0, "new_bonds_angstrom": {"Al144–O251": 1.88, "O235–O251": 1.5}}, {"eV_higher": 1.07, "net_spin_moment_mu_B": 0, "new_bonds_angstrom": {"Zr32–O251": 2.45, "O45–Al125": 2.19, "O71–Al121": 2.08, "O115–Al168": 2.02, "O119–Al160": 1.91, "Al141–O251": 1.92, "Al143–O251": 1.91, "Al150–O200": 2.01, "O203–O251": 1.5}, "broken_bonds_angstrom": {"Zr20–O194": 2.86, "Zr32–O203": 3.66, "Al137–O241": 2.41, "Al141–O200": 3.67, "Al143–O203": 2.98, "Al160–O183": 2.71}}]}}, {"charge": "−1", "formation_energy_eV": {"HSE06": 3.34, "HISS": 3.84, "r²SCAN": 2.23}, "in_HSE06": {"net_spin_moment_mu_B": 1, "atoms": [{"atom": "O251", "bonds_angstrom": {"Al143": 1.799, "Al135": 1.862, "Al139": 1.898}, "bond_angles_degrees": [98.2, 122.7, 136.7], "iao_charge": -0.89}, {"atom": "O174", "bonds_angstrom": {"Al165": 1.873, "Al126": 1.915}, "bond_angles_degrees": [132.8], "iao_charge": -0.53, "iao_charge_in_the_clean_stack": -0.89}, {"atom": "Al135", "bonds_angstrom": {"O68": 1.79, "O182": 1.805, "O251": 1.862, "O189": 1.863, "O173": 2.02}, "iao_charge": 1.3, "iao_charge_in_the_clean_stack": 1.3}, {"atom": "Al139", "bonds_angstrom": {"O185": 1.802, "O235": 1.815, "O76": 1.844, "O112": 1.88, "O251": 1.898}, "iao_charge": 1.32, "iao_charge_in_the_clean_stack": 1.33}, {"atom": "Al143", "bonds_angstrom": {"O230": 1.776, "O251": 1.799, "O239": 1.821, "O203": 1.982, "O68": 2.001}, "iao_charge": 1.3, "iao_charge_in_the_clean_stack": 1.3}], "new_bonds_angstrom": {"O115–Al168": 1.92, "Al126–O174": 1.91, "Al135–O251": 1.86, "Al139–O251": 1.9, "Al143–O251": 1.8, "Al165–O174": 1.87}, "broken_bonds_angstrom": {"Al135–O174": 4.39, "Al139–O174": 2.92, "Al143–O174": 2.9}, "largest_move_of_a_host_atom_angstrom": {"within 5 Å": 3.06, "beyond": 0.41}, "hirshfeld_spins": {"O174": 0.72, "O115": 0.14}, "hyperfine_couplings_MHz": [{"atom": "O174", "isotope": "O-17", "isotropic": -48.3, "principal_values": [-297.8, 75.6, 77.3]}, {"atom": "O115", "isotope": "O-17", "isotropic": -44.5, "principal_values": [-95.7, -19.0, -18.7]}, {"atom": "O239", "isotope": "O-17", "isotropic": -28.5, "principal_values": [-61.6, -12.0, -12.0]}, {"atom": "Al165", "isotope": "Al-27", "isotropic": -35.6, "principal_values": [-37.5, -37.2, -32.0]}], "localised_orbitals": [{"eV": 3.51, "spin": "down", "filling": 0.0, "share_on_the_near_atoms": 0.8, "largest_shares": {"O115": 0.13}}], "included_correction_for_periodic_images_eV": 0.05, "near_atoms_angstrom": {"O251": [0.01, 0.0, 0.02], "Al143": [1.51, 0.7, 0.73], "Al135": [0.2, -1.74, 0.65], "Al139": [-0.97, 0.88, -1.35], "O68": [1.86, -1.24, 1.08], "O185": [-0.56, -2.39], "O235": [-0.94, 2.37, -0.32], "O182": [-0.71, -2.69, -0.59], "O189": [-0.66, -1.68, 2.3], "O230": [1.32, 0.8, 2.5], "O174": [1.83, 1.28], "O203": [1.32, 2.66, 0.84], "Al164": [-1.58, -1.95, -1.91], "O239": [3.06, 0.75, -0.22], "O112": [-2.82, -1.06], "O211": [1.85, -1.18, -2.79], "Al126": [3.02, -0.21, -1.87], "O76": [-1.16, 1.89, -2.89], "O173": [0.55, -3.66, 1.17], "Al165": [1.74, 2.65, -3.35]}}, "change of HSE06's formation energy in a cell of twice the area, eV": 0.03, "higher_forms_without_the_electronic_search": {"r²SCAN": [{"eV_higher": 0.26, "net_spin_moment_mu_B": 1, "new_bonds_angstrom": {"O115–Al168": 1.89, "Al135–O251": 1.82, "Al139–O251": 1.91, "Al143–O251": 1.79, "Al154–O241": 2.11, "Al165–O174": 1.9}, "broken_bonds_angstrom": {"Al135–O174": 4.15, "Al137–O241": 2.77, "Al143–O174": 2.53}}, {"eV_higher": 0.32, "net_spin_moment_mu_B": 1, "new_bonds_angstrom": {"O115–Al168": 1.84, "Al135–O251": 1.84, "Al139–O251": 1.88, "Al143–O251": 1.79, "Al146–O174": 1.94, "Al165–O174": 2.03}, "broken_bonds_angstrom": {"O96–Al146": 2.58, "Al135–O174": 4.15, "Al143–O174": 2.91}}, {"eV_higher": 0.37, "net_spin_moment_mu_B": 1, "new_bonds_angstrom": {"O115–Al168": 2.03, "Al135–O251": 1.84, "Al139–O251": 1.95, "Al143–O251": 1.93}, "broken_bonds_angstrom": {"Al135–O174": 3.45}}, {"eV_higher": 0.56, "net_spin_moment_mu_B": 1, "new_bonds_angstrom": {"Zr38–O251": 2.17, "Al144–O251": 1.93}, "broken_bonds_angstrom": {"Zr7–O52": 3.01}}]}}, {"charge": "−2", "in_HSE06": {"net_spin_moment_mu_B": 0, "atoms": [{"atom": "O251", "bonds_angstrom": {"Al135": 1.789, "Al143": 1.794, "Al139": 1.931}, "bond_angles_degrees": [98.0, 117.2, 141.8], "iao_charge": -0.89}, {"atom": "O68", "bonds_angstrom": {"Al122": 1.755, "Al135": 1.808, "Zr34": 2.384}, "bond_angles_degrees": [95.6, 122.1, 142.2], "iao_charge": -0.92, "iao_charge_in_the_clean_stack": -0.91}, {"atom": "Al143", "bonds_angstrom": {"O251": 1.794, "O239": 1.802, "O230": 1.827, "O203": 1.842, "O174": 2.167}, "iao_charge": 1.3, "iao_charge_in_the_clean_stack": 1.3}, {"atom": "O78", "bonds_angstrom": {"Al140": 1.722, "Al168": 1.776}, "bond_angles_degrees": [139.6], "iao_charge": -0.91, "iao_charge_in_the_clean_stack": -0.89}, {"atom": "Al165", "bonds_angstrom": {"O115": 1.754, "O240": 1.819, "O174": 1.857, "O183": 1.866}, "bond_angles_degrees": [89.6, 92.8, 100.7, 109.7, 115.6, 140.2], "iao_charge": 1.32, "iao_charge_in_the_clean_stack": 1.34}, {"atom": "Al130", "bonds_angstrom": {"O206": 1.76, "O231": 1.768, "O69": 1.777, "O181": 1.8}, "bond_angles_degrees": [86.4, 104.8, 105.3, 108.0, 115.0, 134.6], "iao_charge": 1.39, "iao_charge_in_the_clean_stack": 1.35}, {"atom": "O243", "bonds_angstrom": {"Al157": 1.698, "Al127": 1.707}, "bond_angles_degrees": [159.5], "iao_charge": -0.95, "iao_charge_in_the_clean_stack": -0.9}, {"atom": "Al135", "bonds_angstrom": {"O251": 1.789, "O68": 1.808, "O182": 1.823, "O189": 1.849, "O173": 2.015}, "iao_charge": 1.28, "iao_charge_in_the_clean_stack": 1.3}], "new_bonds_angstrom": {"Zr34–O68": 2.38, "O115–Al168": 1.86, "Al126–O174": 2.0, "Al135–O251": 1.79, "Al139–O251": 1.93, "Al143–O251": 1.79, "Al154–O241": 2.02, "Al165–O174": 1.86}, "broken_bonds_angstrom": {"O68–Al143": 2.77, "O78–Al165": 2.29, "Al130–O243": 3.01, "Al135–O174": 4.01, "Al137–O241": 2.9}, "largest_move_of_a_host_atom_angstrom": {"within 5 Å": 2.48, "beyond": 0.65}, "included_correction_for_periodic_images_eV": 0.18, "near_atoms_angstrom": {"O251": [0.12, -0.11, 0.05], "Al139": [0.88, -1.44], "Al143": [1.4, 1.06, 0.52], "Al135": [0.25, -1.77, 0.71], "O235": [-0.8, 2.3], "O174": [1.34, 1.31, -1.63], "O185": [-0.64, -0.6, -2.46], "O182": [-2.66, -0.58], "O230": [1.27, 0.91, 2.34], "O68": [1.83, -1.47, 1.54], "O189": [-0.69, -1.74, 2.29], "O112": [-2.7, 0.99, -1.16], "Al164": [-1.55, -1.95, -1.93], "O239": [3.09, 0.76, -0.01], "Al126": [2.81, -0.05, -1.67], "O203": [1.31, 2.87, 0.88], "O211": [1.9, -2.83], "Zr34": [0.87, -0.64, 3.56], "Al122": [3.37, -1.82, 0.78], "O173": [0.53, -3.71, 1.17], "Al165": [1.56, 2.45, -3.08], "O183": [0.55, 3.74, -2.19], "O115": [1.37, 1.16, -4.24], "O231": [4.09, 0.65, -2.68], "O69": [-4.46, -0.79, -3.03], "O240": [3.22, -3.01], "Al157": [-3.78, -2.1, -4.15], "O78": [1.39, 3.38, -5.17], "Al168": [1.74, 1.82, -5.94], "Al130": [5.17, -0.06, -3.89], "O206": [4.47, -1.36, -4.84], "O243": [-3.69, -1.27, -5.63], "O181": [-5.31, 1.63, -4.25], "Al127": [-3.47, 0.02, -6.73], "Al140": [1.63, 5.06, -5.43]}}, "change of HSE06's formation energy in a cell of twice the area, eV": 0.24, "higher_forms_without_the_electronic_search": {"r²SCAN": [{"eV_higher": 0.12, "net_spin_moment_mu_B": 0, "new_bonds_angstrom": {"Zr34–O68": 2.4, "O115–Al168": 1.85, "Al126–O174": 1.96, "Al135–O251": 1.81, "Al139–O251": 1.94, "Al143–O251": 1.79, "Al165–O174": 1.89}, "broken_bonds_angstrom": {"O68–Al143": 2.7, "Al130–O243": 2.93, "Al135–O174": 4.08, "Al143–O174": 2.32}}, {"eV_higher": 0.17, "net_spin_moment_mu_B": 0, "new_bonds_angstrom": {"Zr34–O68": 2.74, "O115–Al168": 1.81, "Al126–O174": 1.96, "Al135–O251": 1.83, "Al139–O251": 1.9, "Al143–O251": 1.79, "Al146–O174": 2.03, "Al165–O174": 1.93}, "broken_bonds_angstrom": {"O96–Al146": 2.61, "Al130–O243": 2.84, "Al135–O174": 4.08, "Al143–O174": 2.81}}, {"eV_higher": 0.39, "net_spin_moment_mu_B": 0, "new_bonds_angstrom": {"Zr32–O251": 2.04, "O115–Al168": 2.1, "Al141–O251": 1.99, "Al145–O251": 1.94, "Al147–O251": 1.86}, "broken_bonds_angstrom": {"O86–Al161": 2.39, "O101–Al145": 2.36, "Al147–O183": 2.81}}, {"eV_higher": 0.54, "net_spin_moment_mu_B": 0, "new_bonds_angstrom": {"Zr7–O42": 2.24, "Zr18–O202": 2.33, "Zr21–O102": 2.26, "Zr22–O53": 2.51, "Zr32–O214": 2.14, "Zr36–O52": 2.24, "Zr37–O249": 2.32, "Zr38–O251": 1.91, "Zr40–O111": 2.24, "Al144–O251": 1.75}, "broken_bonds_angstrom": {"Zr3–O199": 2.92, "Zr3–O207": 3.28, "Zr7–O52": 3.87, "Zr10–O42": 3.31, "Zr36–O184": 3.6, "Zr37–O86": 3.5, "Zr38–O214": 3.23, "Zr40–O50": 3.1, "Al144–O202": 3.56}}, {"eV_higher": 0.67, "net_spin_moment_mu_B": 0, "new_bonds_angstrom": {"Zr16–O219": 2.42, "Zr38–O251": 1.99, "Zr40–O111": 2.59, "O60–Al151": 2.22, "O76–Al146": 2.26, "O109–Al170": 2.01, "O115–Al126": 2.05, "Al135–O251": 1.87, "Al139–O251": 2.01}, "broken_bonds_angstrom": {"Zr3–O199": 2.97, "Zr7–O109": 3.03, "Zr28–O184": 2.99, "Zr37–O86": 2.92, "Zr38–O46": 3.67, "Zr38–O219": 3.82, "O86–Al161": 3.11, "O96–Al146": 3.12, "Al135–O173": 2.74}}]}}], "to_add_to_HSE06's_formation_energies_eV": {"with O from amorphous Al₂O₃ that is in equilibrium with the element Al": 5.0}, "agreement_of_the_functionals": {"formation_energies_of_one_sign": "3 of 5"}, "run_times": ["r²SCAN relaxation in our DFT code, 46 runs (250 to 251 atoms): 46 to 1,071 s each on 16 vCPUs (AMD EPYC, AMD EPYC 9755, Intel Xeon, Intel Xeon 6975P-C).", "search of the defect's forms with the learned potential PET-MAD, 2 runs (251 atoms): 518 to 612 s each on 16 vCPUs (Intel Xeon).", "r²SCAN single point with a search for lower states in our DFT code, 6 runs (250 to 251 atoms): 138 to 431 s each on 16 vCPUs (AMD EPYC, Intel Xeon).", "r²SCAN rough single points on the proposed forms in our DFT code, 8 runs (251 atoms): 78 to 437 s each on 16 vCPUs (AMD EPYC, Intel Xeon).", "relaxations with a learned potential, and not DFT, 8 runs (251 atoms): 10 to 22 s each on one shared H100.", "HSE06 relaxation in our DFT code, 8 runs (250 to 251 atoms): 357 to 3,545 s each on 16 vCPUs (AMD EPYC, AMD EPYC 9755, Intel Xeon).", "HSE06 single point with a search for lower states in our DFT code, 9 runs (250 to 251 atoms): 562 to 4,162 s each on 32 vCPUs (AMD EPYC, Intel Xeon).", "HISS single point with a search for lower states in our DFT code, 6 runs (250 to 251 atoms): 638 to 1,279 s each on 32 vCPUs (AMD EPYC).", "TASK single point with a search for lower states in our DFT code, 6 runs (250 to 251 atoms): 159 to 420 s each on 16 vCPUs (AMD EPYC, Intel Xeon).", "HSE06 relaxation in our DFT code, 6 runs (500 to 501 atoms): 23 to 119 s each on one H100."]}